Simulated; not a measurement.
{"formula": "CaPd12Sn3", "space_group": "P4/mmm", "property": "optical response and colour of a metal", "method": {"name": "r²SCAN", "program": "dft", "known_error": "In our tests on 21 metals, its reflectance near 633 nm missed the measured one by 4 percentage points in the median, but by 19 to 28 in copper, TiN and AuAl₂, and in an earlier test by 38 in VN."}, "notes": ["The spectrum is that of independent particles, without local fields or spin–orbit coupling. The free electrons' damping isn't calculated, but taken as 0.1 eV. The transitions between bands are smeared by 0.1 eV, and their lifetimes, which would smooth peaks and dips, are left out.", "A reflectance is a flat surface's at normal incidence, and the colour is that of its mirror reflection in daylight. They and ε are means over polarisations. The film is free-standing and has that mean ε, and the sunlight is AM1.5G. The sphere is far smaller than the wavelength, and a value for a range is a mean over photon energy.", "The lowest plasmon is taken as the first energy at which ε₁ rises through zero with an ε₂ under 2, or under 5 if that zero is sharp."], "values": {"unscreened_plasma_energy_of_free_electrons_eV": 2.61, "least_unscreened_plasma_energy_over_polarisations_eV": 2.27, "polarisation_of_plasmon_and_onset": "across c", "lowest_plasmon_eV": null, "interband_onset_eV": null, "reflectance_percent": {"450 nm": 58, "550 nm": 65, "633 nm": 64, "650 nm": 64}, "permittivity_at_633_nm": {"ε1": -7.0, "ε2": 29}, "interband_ε2": {"0.5 eV": 40, "0.75 eV": 37, "1 eV": 62, "1.25 eV": 46, "1.5 eV": 41, "2 eV": 28, "3 eV": 12, "5 eV": 6.0}, "plasmonic_quality_−ε1/ε2_at_633_nm": 0.25, "colour_CIELAB": {"L*": 84, "a*": -3, "b*": 4, "C*": 5}, "sunlight_absorbed_by_an_opaque_piece_percent": 37, "daylight_through_a_10_nm_film_percent": 18, "width_of_hyperbolic_range_eV": 0.0, "absorption_of_a_small_sphere_in_water_um2_per_um3": {"400 to 700 nm": 15, "700 to 1350 nm": 3.2}, "mean_interband_ε2_from_800_to_2500_nm": 46}, "structure": {"cell": {"a": 4.034, "c": 16.021}, "sites": [["Ca", "1a", 0, 0, 0], ["Pd", "1c", 0.5, 0.5, 0], ["Pd", "1d", 0.5, 0.5, 0.5], ["Pd", "2h", 0.5, 0.5, 0.2539], ["Pd", "4i", 0, 0.5, 0.1325], ["Pd", "4i", 0, 0.5, 0.3764], ["Sn", "1b", 0, 0, 0.5], ["Sn", "2g", 0, 0, 0.2519]], "relaxed_in": "r²SCAN", "starting_structure": "a calculated one from the Alexandria database"}, "ground_state": {"method": "r²SCAN", "program": "dft", "energy_above_hull_meV_per_atom": 17, "magnetic_order": "none"}, "notes_on_the_results": {"notes": ["The free electrons' plasma energy is 2.61 eV (2.8 across c and 2.3 along c). The plasmon is given for light polarised across c, where the crystal conducts best. That polarisation's ε₁ first rises through zero at 0.38 eV, but with an ε₂ of 56 that is too damped to count as a plasmon. That polarisation has no plasmon up to 24 eV.", "Up to 8 eV, the mean ε₂ of the transitions between bands has a local peak of 62 at 1.0 eV. For light polarised across c, the ε₂ of the transitions between bands is already over 1 at 0.3 eV, the lowest energy that is looked at, so no onset is given.", "The absorption of a small sphere of it in water has no strong, clear peak between 0.5 and 5 eV, but rises to 74 μm² per μm³ by 5 eV. The sphere's plasmon needs ε₁ near −3.5 and a small ε₂.", "From 1.13 eV to 1.54 eV, ε₁ is negative for one polarisation and positive for another, and that is the widest of several such stretches. But to count as hyperbolic it has to be larger in size than ε₂ in both, and no such range is 0.05 eV wide. Within that stretch it comes nearest at 1.24 eV, where ε is 7.2 + 46i across c and −7.8 + 48i along c."]}, "run_times": {"this_property": ["r²SCAN single point with independent-particle optics (16 atoms, 256 k-points, 128-point k-mesh for the optics, 279 bands, k·p interpolation between the k-points): 7.3 min on 4 vCPUs (Intel Xeon)."]}}